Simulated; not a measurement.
{"material": "amorphous SiO₂/largely crystalline HfO₂ with an oxide layer of 50% Ra and 50% Zr", "family": "dipole layers between amorphous silica and largely crystalline hafnia", "design": {"dopant": "Zr", "codopant": "Ra", "share": 50}, "added_cations_1e14_per_cm2": {"Ra": 3.63, "Zr": 3.63}, "method": "Learned potentials made this structure. NEP89 quenched the two films, and PET-MAD relaxed them, and then, with every mass set to 25 u, melted the middle of the stack at 5000 K, held it at 3200 K for 4.5 ps, cooled it to 1400 K in 9 ps and then to 100 K, and relaxed it. r²SCAN at 500 eV (PAW, Γ point, dipole correction) then relaxed it for up to 12 steps, towards 0.12 eV/Å. Atoms tagged 0 stayed where the potentials put them, and those tagged 2 moved as one body. The undoped stacks' and crystalline oxides' values were calculated beforehand in the DFT code, with the same PAW files. A threshold shift is the vacuum step of a blank, which is the same stack with a layer of HfO₂, less this stack's.", "check_against_measurements": "This method missed its check: for six elements, differences between mean shifts were 0.32 V off, where 0.25 was allowed and predicting no change gives 0.44. That supports a large change's direction, and not its size. The other quantities are unchecked. No measured shift was compared for Ra. No measured shift was compared for Zr.", "limits": "There is no silicon channel, gate metal or fixed charge, and the layer was put at the interface by hand. The potentials have no explicit long-range electrostatics. PET-MAD's energies favour large dipoles more than r²SCAN's do, so it probably exaggerates differences between layers. The slab's free faces can set its gap. The melt's height is fixed by an assumed volume for each oxide, which the added thickness mostly repeats.", "note": "This is one small glass. Its step scatters from glass to glass by 0.6 to 1.2 V, depending on the layer, so only the mean of many is a prediction. A state's shares are as the DFT code divides it among the atoms, and another division would give other shares.", "zero_of_the_shifts": "The blank only adds HfO₂ to HfO₂, which should shift nothing, yet its vacuum step lies 0.26 ± 0.05 V from that of the stack with no layer, for an unknown cause. So the zero of these shifts is unsure by about that much, and those from the blank were mostly more negative than the measured ones.", "threshold_shift_of_all_cells_V": {"mean": -0.737, "standard_error": 0.071, "cells": 128, "mean_from_the_stack_with_no_layer": -0.472}, "r2SCAN": {"vacuum_step_hafnia_less_silica_eV": 0.53, "slab_gap_eV": 2.403, "highest_filled_state_shares": {"O": 0.92, "Si": 0.0, "Hf": 0.03, "Ra": 0.04, "Zr": 0.01}, "lowest_empty_state_shares": {"O": 0.56, "Si": 0.44, "Hf": 0.0, "Ra": 0.0, "Zr": 0.0}, "threshold_shift_V": -2.232, "largest_force_left_eV_per_angstrom": 0.06, "dopants": {"Ra": {"effective_coordination_number": 5.98, "oxygen_bond_angstrom": 2.809, "share_of_its_oxygens_on_Si": 0.33, "share_of_its_oxygens_on_Hf": 0.67}, "Zr": {"effective_coordination_number": 4.98, "oxygen_bond_angstrom": 2.044, "share_of_its_oxygens_on_Si": 0.47, "share_of_its_oxygens_on_Hf": 0.53}}, "Si_O_Si_bridges": 42, "oxygens_on_one_Si": 11, "O_O_bonds": 0}, "structure_from_the_learned_potentials": {"cell_angstrom": [10.5, 10.5, 30.0], "elements": "O O O O O Si Si Si Si O Si Si O O O O O O O O Si Si O O Si Si O O O O Si O O Si Si O O Si O O Si Si Si Si O Si O O O O O O Si Si O O O Si O O O O O Si O O O O O Si O O Hf O Hf Hf Hf Hf O O O O O O O O O O O Hf O O O O O O O O O O O O O O Hf Hf Hf O O O O O Hf Hf Hf O O O O O Hf Hf Hf Hf Hf Hf O Hf O Hf Hf O O O O O Hf Hf O O Hf O O O O Ra O O Ra Ra O O O O Zr Ra O Zr Zr O O O Zr O", "tags": "01101001111001001110010101100011110000111111101110000111000000000011100122111121112121122122212112121221121221212121121212212222112211112122211211111111111111111111", "positions_angstrom": [[1.5, 6.109, 8.799], [10.107, 2.003, 12.258], [2.404, 7.906, 12.018], [9.453, 1.032, 5.472], [10.308, 8.19, 12.166], [4.208, 8.184, 6.477], [9.647, 2.476, 6.267], [9.501, 6.855, 11.737], [1.142, 8.823, 11.452], [3.914, 9.398, 10.767], [6.633, 4.458, 9.463], [3.072, 6.487, 8.666], [7.533, 4.379, 8.168], [1.597, 3.83, 12.672], [8.498, 3.562, 5.854], [2.8, 2.696, 7.791], [2.311, 1.673, 10.105], [10.056, 5.644, 12.604], [7.978, 3.543, 14.076], [9.347, 2.106, 7.83], [7.524, 4.675, 6.582], [0.849, 5.039, 13.479], [7.769, 8.031, 7.911], [3.426, 1.471, 13.003], [6.704, 9.218, 7.941], [0.298, 7.144, 9.125], [6.55, 5.728, 10.365], [3.265, 4.152, 5.707], [8.193, 6.123, 6.198], [9.105, 8.671, 5.671], [6.287, 2.246, 11.136], [5.012, 6.431, 17.035], [9.221, 0.522, 10.016], [7.71, 10.357, 14.161], [9.963, 10.041, 5.984], [0.976, 9.902, 5.464], [5.645, 8.907, 6.756], [2.952, 1.328, 8.656], [5.8, 0.74, 11.066], [6.11, 0.29, 14.225], [6.5, 6.508, 11.864], [3.818, 7.854, 11.247], [8.94, 1.214, 11.495], [6.514, 3.942, 13.655], [9.712, 6.524, 10.154], [2.338, 2.895, 6.235], [8.229, 0.26, 12.61], [3.74, 6.702, 10.117], [5.755, 3.22, 9.884], [3.351, 7.867, 7.83], [0.69, 3.065, 6.102], [9.98, 10.101, 7.606], [4.397, 5.188, 6.345], [5.03, 10.268, 10.029], [5.997, 9.15, 9.39], [5.836, 2.904, 12.532], [5.934, 4.643, 6.142], [2.359, 10.478, 6.079], [3.961, 5.355, 7.913], [3.424, 9.337, 5.657], [2.252, 0.192, 7.711], [2.692, 1.472, 5.484], [4.458, 0.77, 8.92], [8.807, 7.499, 6.804], [10.143, 7.243, 7.667], [4.354, 6.725, 5.73], [1.23, 10.322, 11.904], [7.928, 7.206, 11.94], [7.873, 2.407, 10.997], [9.003, 0.622, 8.387], [7.481, 0.161, 7.958], [5.216, 7.478, 12.024], [3.932, 4.974, 24.107], [5.082, 3.222, 24.532], [7.885, 8.412, 20.427], [5.352, 6.671, 18.944], [1.896, 0.963, 16.364], [8.39, 1.211, 17.378], [10.332, 3.232, 24.536], [1.424, 10.268, 20.844], [1.306, 8.398, 18.903], [1.778, 3.163, 20.556], [2.64, 3.23, 24.483], [9.513, 2.836, 16.67], [5.402, 4.974, 22.718], [9.684, 1.613, 19.028], [10.063, 6.799, 17.164], [5.401, 8.475, 22.716], [10.328, 10.231, 24.531], [2.804, 8.449, 20.332], [7.886, 10.23, 24.481], [7.928, 8.479, 22.524], [5.403, 1.477, 22.713], [6.668, 0.139, 17.675], [2.637, 10.227, 24.478], [8.45, 0.911, 15.225], [1.476, 6.685, 20.865], [2.681, 1.482, 22.523], [7.114, 2.741, 17.683], [2.679, 8.481, 22.519], [1.589, 2.997, 17.035], [5.079, 10.226, 24.528], [5.077, 6.724, 24.531], [10.491, 0.097, 17.021], [5.53, 10.095, 19.236], [1.267, 10.232, 23.005], [2.908, 1.278, 20.41], [7.93, 4.978, 22.526], [10.328, 6.728, 24.532], [2.496, 9.65, 15.933], [7.885, 6.732, 24.482], [6.717, 6.656, 20.905], [6.521, 3.226, 23.006], [5.882, 3.245, 19.107], [1.27, 3.232, 23.008], [3.957, 10.097, 20.705], [3.826, 1.6, 16.018], [7.932, 1.481, 22.525], [6.698, 10.059, 20.833], [7.889, 3.23, 24.483], [2.75, 5.082, 20.391], [3.93, 8.475, 24.104], [9.18, 8.479, 24.109], [8.08, 5.11, 20.435], [6.516, 6.726, 23.007], [9.183, 4.978, 24.11], [2.636, 6.731, 24.474], [3.935, 1.476, 24.107], [9.233, 6.849, 20.331], [0.495, 3.125, 18.619], [6.518, 10.227, 23.006], [0.151, 8.481, 22.719], [1.646, 5.168, 18.7], [4.708, 1.623, 19.418], [9.063, 9.436, 19.263], [3.95, 6.757, 20.442], [9.184, 1.481, 24.11], [0.219, 6.606, 18.969], [0.153, 1.485, 22.72], [2.681, 4.976, 22.522], [1.266, 6.73, 23.003], [4.32, 4.521, 19.222], [6.856, 3.421, 20.799], [0.151, 4.98, 22.717], [0.033, 4.384, 14.743], [0.298, 8.415, 15.159], [6.388, 5.429, 13.036], [1.009, 1.478, 14.608], [8.11, 5.294, 16.41], [4.953, 8.797, 15.877], [9.648, 4.582, 19.2], [0.947, 8.458, 9.847], [6.87, 5.204, 18.804], [1.939, 1.103, 18.655], [1.727, 1.824, 12.059], [3.052, 4.852, 16.078], [7.944, 8.867, 14.631], [4.753, 1.758, 14.35], [0.289, 10.248, 19.004], [1.777, 6.162, 14.144], [6.644, 8.224, 18.854], [4.175, 8.626, 18.696], [9.815, 2.531, 14.69], [5.406, 3.716, 14.803]]}, "structure_after_r2SCAN": {"cell_angstrom": [10.5, 10.5, 30.0], "elements": "O O O O O Si Si Si Si O Si Si O O O O O O O O Si Si O O Si Si O O O O Si O O Si Si O O Si O O Si Si Si Si O Si O O O O O O Si Si O O O Si O O O O O Si O O O O O Si O O Hf O Hf Hf Hf Hf O O O O O O O O O O O Hf O O O O O O O O O O O O O O Hf Hf Hf O O O O O Hf Hf Hf O O O O O Hf Hf Hf Hf Hf Hf O Hf O Hf Hf O O O O O Hf Hf O O Hf O O O O Ra O O Ra Ra O O O O Zr Ra O Zr Zr O O O Zr O", "tags": "01101001111001001110010101100011110000111111101110000111000000000011100122111121112121122122212112121221121221212121121212212222112211112122211211111111111111111111", "positions_angstrom": [[1.5, 6.109, 8.799], [10.016, 1.872, 12.245], [2.372, 7.821, 12.013], [9.453, 1.032, 5.472], [10.269, 8.044, 12.149], [4.208, 8.184, 6.477], [9.647, 2.476, 6.267], [9.453, 6.725, 11.696], [1.091, 8.715, 11.462], [3.893, 9.318, 10.76], [6.598, 4.373, 9.447], [3.072, 6.487, 8.666], [7.533, 4.379, 8.168], [1.534, 3.691, 12.505], [8.498, 3.562, 5.854], [2.8, 2.696, 7.791], [2.282, 1.602, 10.086], [9.977, 5.478, 12.523], [7.903, 3.236, 13.885], [9.347, 2.106, 7.83], [7.524, 4.675, 6.582], [0.77, 4.83, 13.383], [7.769, 8.031, 7.911], [3.447, 1.383, 12.909], [6.704, 9.218, 7.941], [0.275, 7.103, 9.128], [6.439, 5.564, 10.43], [3.265, 4.152, 5.707], [8.193, 6.123, 6.198], [9.105, 8.671, 5.671], [6.232, 2.164, 11.044], [5.053, 6.012, 16.835], [9.241, 0.46, 9.977], [7.619, 10.084, 13.967], [9.963, 10.041, 5.984], [0.976, 9.902, 5.464], [5.645, 8.907, 6.756], [2.952, 1.328, 8.656], [5.761, 0.655, 11.059], [6.041, 0.05, 14.045], [6.455, 6.392, 11.918], [3.795, 7.785, 11.273], [8.877, 1.097, 11.452], [6.457, 3.769, 13.56], [9.675, 6.44, 10.102], [2.338, 2.895, 6.235], [8.152, 0.044, 12.439], [3.748, 6.67, 10.105], [5.758, 3.074, 9.722], [3.351, 7.867, 7.83], [0.69, 3.065, 6.102], [9.98, 10.101, 7.606], [4.397, 5.188, 6.345], [4.979, 10.216, 10.02], [5.964, 9.119, 9.362], [5.715, 2.917, 12.35], [5.934, 4.643, 6.142], [2.359, 10.478, 6.079], [3.961, 5.355, 7.913], [3.424, 9.337, 5.657], [2.252, 0.192, 7.711], [2.692, 1.472, 5.484], [4.458, 0.77, 8.92], [8.807, 7.499, 6.804], [10.143, 7.243, 7.667], [4.354, 6.725, 5.73], [1.16, 10.218, 11.853], [7.881, 7.08, 11.863], [7.823, 2.294, 10.936], [9.003, 0.622, 8.387], [7.481, 0.161, 7.958], [5.172, 7.369, 12.063], [3.877, 4.451, 23.902], [5.027, 2.7, 24.326], [7.834, 7.903, 20.235], [5.307, 6.216, 18.742], [1.857, 0.582, 16.137], [8.32, 0.829, 17.175], [10.277, 2.71, 24.33], [1.373, 9.777, 20.613], [1.289, 7.906, 18.674], [1.713, 2.663, 20.375], [2.585, 2.708, 24.277], [9.433, 2.468, 16.525], [5.347, 4.452, 22.513], [9.612, 1.112, 18.816], [9.92, 6.382, 17.068], [5.346, 7.953, 22.51], [10.273, 9.709, 24.325], [2.757, 7.965, 20.119], [7.831, 9.707, 24.276], [7.873, 7.957, 22.319], [5.348, 0.955, 22.508], [6.655, -0.298, 17.527], [2.582, 9.705, 24.273], [8.406, 0.586, 15.029], [1.414, 6.196, 20.676], [2.626, 0.96, 22.318], [6.976, 2.304, 17.426], [2.624, 7.959, 22.313], [1.472, 2.581, 16.828], [5.024, 9.704, 24.323], [5.022, 6.202, 24.325], [10.456, -0.307, 16.778], [5.487, 9.62, 19.067], [1.212, 9.71, 22.8], [2.841, 0.786, 20.201], [7.875, 4.456, 22.321], [10.273, 6.206, 24.326], [2.469, 9.317, 15.643], [7.83, 6.21, 24.276], [6.64, 6.16, 20.71], [6.465, 2.704, 22.801], [5.78, 2.776, 18.888], [1.215, 2.71, 22.802], [3.906, 9.612, 20.522], [3.775, 1.318, 15.912], [7.877, 0.959, 22.32], [6.664, 9.558, 20.645], [7.834, 2.707, 24.278], [2.671, 4.592, 20.173], [3.874, 7.953, 23.899], [9.125, 7.957, 23.904], [7.994, 4.592, 20.244], [6.461, 6.204, 22.801], [9.128, 4.456, 23.905], [2.58, 6.209, 24.269], [3.88, 0.953, 23.901], [9.148, 6.317, 20.203], [0.412, 2.674, 18.412], [6.463, 9.705, 22.8], [0.096, 7.959, 22.514], [1.534, 4.692, 18.516], [4.645, 1.136, 19.234], [9.123, 8.841, 19.126], [3.871, 6.259, 20.212], [9.128, 0.959, 23.905], [0.118, 6.155, 18.822], [0.098, 0.962, 22.514], [2.626, 4.454, 22.316], [1.21, 6.208, 22.798], [4.213, 4.04, 18.966], [6.755, 2.896, 20.589], [0.096, 4.458, 22.512], [-0.046, 4.099, 14.595], [0.148, 8.01, 15.091], [6.393, 5.335, 13.116], [1.005, 1.253, 14.369], [7.97, 4.851, 16.325], [4.981, 8.411, 15.696], [9.557, 4.095, 19.031], [0.91, 8.406, 9.846], [6.775, 4.704, 18.648], [1.897, 0.648, 18.424], [1.692, 1.688, 12.091], [2.961, 4.519, 16.024], [7.792, 8.572, 14.368], [4.754, 1.545, 14.308], [0.261, 9.768, 18.749], [1.704, 5.925, 14.053], [6.61, 7.763, 18.66], [4.133, 8.159, 18.508], [9.761, 2.247, 14.543], [5.401, 3.486, 14.742]]}, "run_times": ["melt and quench of 2 cells with the learned potential PET-MAD, 64 runs (164 atoms): 1,951 to 5,797 s each on 4 vCPUs (AMD EPYC, Intel Xeon).", "r²SCAN relaxation, 128 runs (164 atoms): 260 to 1,866 s each on 16 vCPUs (AMD EPYC, Intel Xeon).", "HSE06 single point, 4 runs (164 atoms): 632 to 1,075 s each on 16 vCPUs (AMD EPYC, Intel Xeon)."]}